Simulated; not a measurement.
{"formula": "ZrSiO4", "space_group": "I4_1/amd", "property": "electronic permittivity and Born charges", "method": {"name": "HSE06 perturbation theory, with the ions held, on the structure from r²SCAN", "program": "dft", "known_error": "In our tests of HSE06 on 19 crystals without moments, the electronic permittivity was typically 2% from the measured one, and at worst 35% too low."}, "notes": ["The indices and the reflectance, at normal incidence, hold well below the gap and above the vibrations, and the polarisability is by Clausius and Mossotti's relation. A single permittivity is a mean over directions, and the single index and the reflectance follow from the mean electronic permittivity. The principal indices are listed lowest first, and the birefringence is their spread.", "Tensors have x along a and y in the plane of a and b, and a Born tensor is that of the atom at its site's listed position, with a row for each direction of the field.", "The structure's stability wasn't tested in HSE06.", "The remaining notes are on the crystal's structure and ground state.", "The gap in r²SCAN is typically 20 to 30% too narrow, by our tests."], "structure": {"origin_choice": 2, "cell": {"a": 6.624, "c": 5.988}, "sites": [["Zr", "4a", 0, 0.75, 0.125], ["Si", "4b", 0, 0.25, 0.375], ["O", "16h", 0, 0.066, 0.1959]], "relaxed_in": "r²SCAN", "starting_structure": "a measured one from the Crystallography Open Database"}, "values": {"electronic_permittivity": 3.69, "refractive_index": 1.92, "principal_refractive_indices": [1.902, 1.902, 1.957], "birefringence": 0.054, "reflectance_below_the_gap": 0.099, "electronic_polarisability_Å3_per_formula_unit": 7.41, "electronic_permittivity_tensor": [[3.62, 0, 0], [0, 3.62, 0], [0, 0, 3.83]], "born_charges_e": [{"site": "Zr", "mean": 5.14, "tensor": [[5.35, 0, 0], [0, 5.35, 0], [0, 0, 4.71]]}, {"site": "Si", "mean": 3.59, "tensor": [[3.21, 0, 0], [0, 3.21, 0], [0, 0, 4.34]]}, {"site": "O", "mean": -2.18, "tensor": [[-1.16, 0, 0], [0, -3.12, -0.34], [0, -0.19, -2.26]]}]}, "measured": ["The measured refractive index is 1.983, for visible light polarised along c (assessed by Fleischer et al., U.S. Geological Survey Bulletin 1627, 1984).", "The measured refractive index is 1.925, for visible light polarised in the basal plane (assessed by Fleischer et al., U.S. Geological Survey Bulletin 1627, 1984).", "An index that is measured with visible or near-infrared light lies above its long-wavelength limit, and the more so the nearer the light is to the gap.", "Measured: electronic permittivity 3.84 (zircon, at optical frequencies, approximate).", "Measured: electronic permittivity 3.84 (zircon, above 10^12 Hz).", "Measured: refractive index 1.923 (zircon, at 589.3 nm, 293 K).", "Measured: refractive index 1.95 (zircon, average value).", "Measured: size of the birefringence 0.055 (zircon, at 589 nm).", "Measured: size of the birefringence 0.059 (zircon, high-type zircon)."], "ground_state": {"method": "r²SCAN", "program": "dft", "energy_above_hull_meV_per_atom": 0, "magnetic_order": "none"}, "run_times": {"this_property": ["HSE06 single point (12 atoms, 3×3×3 k-mesh): 44 s on 16 vCPUs (Intel Xeon).", "HSE06 DFPT permittivity and Born charges with their ground state (12 atoms, 3×3×3 k-mesh, 4×4×4 k-mesh for the field's response in a reduced basis, 3×3×3 k-mesh for the exact exchange in that response): 4.0 min on 16 vCPUs (Intel Xeon).", "Together these used 76 vCPU-minutes."]}}